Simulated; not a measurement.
{"formula": "Na3MnNp3S8", "space_group": "R-3m", "property": "band gap", "method": {"name": "HSE06, without phonons or spin–orbit coupling", "program": "The DFT code, with its own PAW data", "known_error": "We have no test on such magnets, and in our tests on four magnetic dioxides of actinides HSE06 missed the measured gap by 0.3 eV on average."}, "notes": ["HSE06 can hold up moments and open a false gap in a compound that is really a metal, as many with one d electron or a mixed valence are.", "HSE06 with spin–orbit coupling isn't set up here for magnets.", "Spin–orbit coupling, which is left out, splits a partly filled f shell, and may change this gap markedly.", "The remaining notes are on the crystal's structure and ground state.", "A partly filled 5f shell has several states in r²SCAN, and a calculation can end in one that is up to 0.1 eV per atom above the lowest, with another gap and another ranking of the magnetic orders.", "The ground state's moments on neptunium are the spins alone, without the orbital moments that spin–orbit coupling brings. The real moments on neptunium, and their order, may be quite different, or they may vanish.", "r²SCAN puts the filled 5f levels of neptunium too high and the empty ones too low, which can close a gap, and then makes its magnetic order unreliable.", "Without a U, r²SCAN can turn an insulating sulfide or selenide with moments into a metal, as r²SCAN did GaV₄S₈ in our tests, though most such metals had no gap in HSE06 either.", "r²SCAN can give a metal moments that are too large, or that the real one lacks, and can choose the wrong order."], "caution": "The crystal's structure or ground state is in some doubt; see the notes after the results.", "structure": {"cell": {"a": 7.921, "c": 19.888}, "sites": [["Na", "9d", 0.5, 0, 0.5], ["Mn", "3a", 0, 0, 0], ["Np", "9e", 0.5, 0, 0], ["S", "6c", 0, 0, 0.255], ["S", "18h", 0.1625, 0.8375, 0.0724]], "relaxed_in": "r²SCAN", "starting_structure": "a calculated one from the Alexandria database"}, "values": {"band_gap_eV": 0.8, "gap_type": null, "least_direct_gap_eV": null, "band_gap_with_spin_orbit_eV": null}, "ground_state": {"method": "r²SCAN", "program": "dft", "energy_above_hull_meV_per_atom": 63, "band_gap_eV": 0.0, "band_gap_with_spin_orbit_eV": 0.0, "magnetic_order": "ferromagnetic", "kind_of_order_is_decided_in_this_method": false}, "notes_on_the_results": {"notes": ["By itself the majority spin has a gap of 0.80 eV, and the minority spin one of 3.51.", "The band edges were sought over the whole zone, but the least direct gap wasn't.", "HSE06's state is the lowest that the DFT code found in a search among other orbitals, spin states and valences, in the ground state's cell and magnetic order.", "It lies 48 meV per atom below the state that HSE06 reaches without a search, which has no gap.", "Atoms of Np whose moments are alike in size in r²SCAN, at about 3.24 μB, have from 3.16 to 3.66 μB in it.", "Its electrons have less symmetry than the structure, which wasn't relaxed in that state.", "A distortion would probably widen the gap.", "The search can miss a lower state, and doesn't try orders of the charges or orbitals that need a larger cell.", "The gap is from a k-mesh of 50 points, and changes by under 1% on one of 182.", "The structure was relaxed as a metal's, since r²SCAN leaves it no gap.", "The remaining notes are on the crystal's structure and ground state.", "The magnetic order is undecided, since the lowest states are too close to rank with confidence."]}, "run_times": {"this_property": ["HSE06 single point (15 atoms, 50 k-points, spin-polarised): 59 s on 16 vCPUs (Intel Xeon).", "HSE06 search for a lower state of the electrons (15 atoms, 50 k-points, spin-polarised): 21 min on 16 vCPUs (Intel Xeon).", "HSE06 single point with a search for the band edges (15 atoms, 50 k-points, spin-polarised): 50 s on 16 vCPUs (Intel Xeon).", "HSE06 single point with a search for the band edges, on a denser k-mesh (15 atoms, 182 k-points, spin-polarised): 2.4 min on 16 vCPUs (Intel Xeon).", "Together these used 6.8 vCPU-hours."]}}